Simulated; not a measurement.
{"property": "core-level binding energies and their shifts (XPS)", "surface": "hydroxylated rutile SnO₂(110), with 4.7 terminal OH and 4.7 bridging OH per nm²", "species": "What this step leaves on the surface.", "step": "Surface group's replacement, on hydroxylated rutile SnO₂(110), with 4.7 terminal OH and 4.7 bridging OH per nm²: N₂H₄ replaces a surface OH with NHNH₂, releasing H₂O", "equation": "OH* + N₂H₄ → NHNH₂* + H₂O", "notation": "A star marks what is bound to the surface.", "molecules": ["N₂H₄, hydrazine", "H₂O, water"], "structure_from": "r²SCAN+rVV10 in our DFT code relaxed it, after a search with a learned potential. In that functional the step's energy is -0.06 eV, where a negative one is downhill. That doesn't show that the step occurs, and the product may have lower forms.", "series": ["Core levels after a step on several surfaces: N₂H₄ replaces a surface OH with NHNH₂, releasing H₂O, changing the surface", "Core levels after a step on hydroxylated rutile SnO₂(110), with 4.7 terminal OH and 4.7 bridging OH per nm²: HY replaces a surface OH with Y, releasing H₂O, changing the molecule HY"], "slab": "The slab was cut from the bulk crystal, with 4 trilayers, of which the lowest 2 are held. Water was split on it, at places that were sought with the learned potential PET-MAD and ranked in r²SCAN+rVV10. Its back has the same ending, which is held too. Here its cell has 107 O, 48 Sn, 26 H and 2 N in all, on 1.29 nm², which makes 0.78 of the added species per nm². Binding on this face changes with the number of layers. On the bare slab, split water is bound about 0.1 eV (6%) more weakly than with five or six.", "definition": "A binding energy is the energy that takes one electron out of that atom's core shell, with the other electrons relaxed and the nuclei held, as in the main line of an X-ray photoelectron spectrum (XPS). It counts from the clean face's vacuum level, with the substrate's own lines held where they are on the clean face, as spectra are aligned in practice. A measured spectrum counts from the sample's Fermi level, and so lies several eV lower, so it's the distances between the lines here, the substrate's included, that compare with one. A shift is this line less the other, so that a positive one is a higher binding energy. Its initial-state part is the change in the depth of the shell's Kohn–Sham level without a hole, and its final-state part is the rest, which is negative where the hole is better screened. Satellites, multiplets and vibrations are left out.", "method": "Plane-wave PAW DFT in VASP 6.6.1, in r²SCAN, HSE06 and PBEsol, all on that one structure, with a cutoff of 450 eV, real-space projectors, Gaussian smearing of 0.05 eV, the Γ point, and the Coulomb kernel cut off across the vacuum. The PAW files are O, Sn_d, H and N_GW. Each energy is the difference of two self-consistent total energies, with and without the hole (ΔSCF). The hole is spherical and has no spin, and the rest of the core is frozen. The runs have no spin. The electron leaves the slab. Our own classical correction turns the thin slab, with a hole in every cell, into a thick solid with one hole. It treats the hole as a charge in a layered dielectric (after Komsa and Pasquarello, Phys. Rev. Lett. 110, 095505, 2013), whose permittivity is the slab's own answer to a field in r²SCAN. With a hole the bands' fillings are held, with few or no empty bands, so VASP's warnings of too few bands and of their order are expected. The energy is minimised until a step gains under 3 meV, or for at most 16 steps (twice, if those still gain over 30), in PBEsol from the ground state's orbitals, and then in each other functional from the last one's. That aims at the state which grows out of the ground state, though where the hole pulls an empty level down, electrons can drift into it. Charges are Bader's, from critic2, and count the hole's own. They're only a rough guide to a shift, since a hole makes its atom's basin swell, and the border between two atoms of one element moves easily. So a species' gain of Bader electrons overstates what the hole draws from the slab, most of all where its atom is bonded to the surface. A bond here is a distance within about 0.4 Å of the sum of two covalent radii.", "scale": "The calculation gives only differences, so each functional is made to match one measured line of each element, which no shift depends on: N 1s at 405.52 eV in NH3 gas (as given by Jana and Herbert, 2023); Sn 3d5/2 at 484.9 eV from the Fermi level in white tin (as given by the X-Ray Data Booklet), with HSE06 made to match r²SCAN on SnMe4 gas instead; O 1s at 539.9 eV in H2O gas (as given by Ozaki et al., 2016). ", "known_errors": "Our lab check was on OH, water and small molecules on oxides, half of them on TiO₂. r²SCAN missed 14 measured shifts between two lines of one element in one sample by 0.30 eV on average, or 11% of their mean size (HSE06 by 0.31 eV and PBEsol by 0.29 eV), and by 1.1 at most, and had the right sign in 14 of the 14 of 0.2 eV or more. It missed 4 distances between lines of unlike elements by 0.34 eV on average, or 0.16% (HSE06 by 0.26 eV and PBEsol by 0.53 eV), and by 0.5 at most. That met our own marks. It had no case like this one, with such a species on this sort of substrate, so these values' errors may be larger. The scale of Sn is set in a metallic crystal, and carries over to other materials less well. On such scales r²SCAN's binding energies of gases were off from measurements by -0.1 to +0.1 eV for Sn, -1.2 to -0.3 eV for Ti, -1.1 to -0.3 eV for Cr, +0.3 to +0.4 eV for Fe and +0.2 to +0.9 eV for Co (at most 0.3%), and no other element was tested. A distance between such a line and another element's has that error too, and shifts between like compounds should be surer. On the molecules by which we chose the PAW files, r²SCAN's shifts differed on average from those of all-electron PySCF, whose whole core relaxes, by 0.04 eV for N (1%; 8 molecules; 0.02 eV in the final-state part alone), 0.03 eV for Sn (1%; 5 molecules; 0.17 eV in the final-state part alone) and 0.03 eV for O (2%; 8 molecules; 0.05 eV in the final-state part alone). In tests on a few insulators and semiconductors, a line moved by 0.03 eV on average and 0.16 at most with the holes twice as far apart, at the same coverage (21 holes, in PBEsol); by 0.03 eV on average and 0.10 at most with a thicker slab (9 holes, in PBEsol); by 0.01 eV on average and 0.08 at most with a finer k-mesh (15 holes, in PBEsol); by 0.03 eV on average and 0.13 at most with a cutoff of 600 eV and exact projectors (9 holes, in r²SCAN). Between our thin slabs of one compound, the distance of the substrate's own lines from each other varies by up to about 0.4 eV (0.7 in SrTiO₃). No shift of a surface species from a free molecule was checked against measurements, and such a one also has the error of the face's vacuum level. The lines are for this coverage, and include the field of the species in the other cells. In three PBEsol tests outside metals, a quarter of the coverage moved a line by 0.14 to 0.37 eV, or 14 to 27% of the species' change to the vacuum level. A line also depends on its structure: bonds 0.02 Å shorter moved one molecule's Hf 4f by 0.22 eV.", "doubts_on_the_structure": ["Each line's atom is described by its bonds in the structure that was used."], "substrate": {"about": "Its own lines are of a hole on one atom near the clean slab's middle, which is only 7 Å under its outermost atoms, moved by their initial-state shifts to the mean of that element's atoms there.", "binding_energy_eV": {"Sn 3d5/2": {"r²SCAN": 492.1, "HSE06": 492.29, "PBEsol": 491.76}, "O 1s": {"r²SCAN": 536.0, "HSE06": 536.03, "PBEsol": 535.94}}, "electronic_permittivity_in_the_slab's_middle_in_r²SCAN": 3.9, "change_of_the_vacuum_level_from_the_clean_face's_in_r²SCAN_eV": -0.47}, "lines": [{"line": "N 1s", "atom": "N1", "which_is": "N in H3N2, bonded to H and N, and to Sn of the surface", "atoms_like_it_with_itself": 1, "bond_lengths_ang": {"H": [1.02], "N": [1.45], "surface Sn": [2.11]}, "hydrogen_bonds": ["accepted from O, 2.35 Å from the H", "accepted from O, 2.07 Å from the H"], "height_over_the_clean_face's_outermost_heavy_atom_ang": 0.2, "binding_energy_eV": {"r²SCAN": 404.08, "HSE06": 404.18, "PBEsol": 404.1}, "shifts": [{"from": "free N2H4's N bonded to 2 H and N", "eV": {"r²SCAN": -1.88, "HSE06": -1.82, "PBEsol": -1.9}, "initial-state_part_in_r²SCAN_eV": 0.71, "final-state_part_in_r²SCAN_eV": -2.59}], "in_r²SCAN": {"bader_charge_without_and_with_the_hole_e": [-0.88, -0.9], "species'_gain_of_bader_electrons_with_the_hole": 0.37, "correction_for_the_hole's_images_already_included_eV": 3.06}}, {"line": "N 1s", "atom": "N2", "which_is": "N in H3N2, bonded to 2 H and N", "atoms_like_it_with_itself": 1, "bond_lengths_ang": {"H": [1.02, 1.03], "N": [1.45]}, "hydrogen_bonds": ["accepted from O, 1.46 Å from the H", "donated to O, 1.99 Å from the H"], "height_over_the_clean_face's_outermost_heavy_atom_ang": 0.8, "binding_energy_eV": {"r²SCAN": 405.7, "HSE06": 405.78, "PBEsol": 405.65}, "shifts": [{"from": "free N2H4's N bonded to 2 H and N", "eV": {"r²SCAN": -0.26, "HSE06": -0.22, "PBEsol": -0.36}, "initial-state_part_in_r²SCAN_eV": 1.72, "final-state_part_in_r²SCAN_eV": -1.98}], "in_r²SCAN": {"bader_charge_without_and_with_the_hole_e": [-0.86, -0.99], "species'_gain_of_bader_electrons_with_the_hole": 0.31, "correction_for_the_hole's_images_already_included_eV": 3.14}}, {"line": "Sn 3d5/2", "atom": "Sn3", "which_is": "surface Sn bonded to 5 O, and to N of the species", "atoms_like_it_with_itself": 1, "bond_lengths_ang": {"O": [2.07, 2.07, 2.07, 2.1, 2.11], "species N": [2.11]}, "height_over_the_clean_face's_outermost_heavy_atom_ang": -1.9, "binding_energy_eV": {"r²SCAN": 492.06, "HSE06": 492.22, "PBEsol": 491.74}, "shifts": [{"from": "the substrate's own line", "eV": {"r²SCAN": -0.04, "HSE06": -0.07, "PBEsol": -0.03}, "initial-state_part_in_r²SCAN_eV": -0.13, "final-state_part_in_r²SCAN_eV": 0.09}], "in_r²SCAN": {"bader_charge_without_and_with_the_hole_e": [2.48, 2.78], "correction_for_the_hole's_images_already_included_eV": 2.87}}], "agreement_of_the_functionals": {"shifts_whose_sign_they_agree_on": 2, "shifts_whose_sign_they_disagree_on": 0, "other_shifts_within_0.1_eV_of_zero_in_one_or_more": 1, "their_mean_span": "0.09 eV, or 12% of the shifts' mean size"}, "clean_face's_top_atoms'_binding_energies_in_r²SCAN_eV": ["Sn bonded to 6 O, 2.0 Å deep: 492.19"], "structure": {"about": "In Å, with z along the outward normal. The atoms with lines are numbered, and the rest of the species and the slab's nearest atoms follow.", "cell_ang": [[11.709, 0.0, 0.0], [4.018, 10.997, 0.0], [0.0, 0.0, 27.0]], "atoms": ["N1 0.00 0.00 0.00", "N2 -1.21 0.50 0.61", "Sn3 -0.14 -0.24 -2.09", "H 0.21 -0.92 0.40", "H -1.00 0.79 1.56", "H -1.93 -0.23 0.64", "H -1.66 1.65 -0.18", "O -3.09 -1.65 -0.14", "O -0.08 -0.35 -4.16", "O -2.20 -0.08 -2.23", "O 0.40 1.74 -2.36", "H 1.57 1.35 0.15", "O 1.95 -0.41 -2.02", "O -0.71 -2.26 -1.99", "H -4.10 -0.22 -0.42", "O -2.03 2.43 -0.85", "H -3.68 -2.32 0.24", "O 2.18 2.04 -0.17", "O 1.86 -3.12 -0.84", "O -4.61 0.54 -0.82", "Sn 2.46 1.60 -2.12", "Sn -2.78 -2.07 -2.11", "O 1.71 -2.91 -3.48"]}, "run_times": ["the ground state of a slab in VASP, in PBEsol and then r²SCAN and then HSE06, with its answer to a field (183 atoms): 5,117 s on 16 vCPUs (Intel Xeon).", "a core hole of a slab in VASP, in PBEsol and then r²SCAN and then HSE06, 3 runs (183 atoms): 2,747 to 3,517 s each on 16 vCPUs (AMD EPYC, Intel Xeon)."]}